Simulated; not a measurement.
{"formula": "MnAlGe", "space_group": "P4/nmm", "property": "magnetic moments under pressure", "method": {"name": "r²SCAN, from cells of slightly less and more volume with the shape and atoms relaxed, at 0 K", "program": "dft", "known_error": "In our tests of r²SCAN on three strongly magnetic metals, the net moment's fall with pressure was within 12% of the measured one in two of them, but three times too small in YFe₂, and in 29 crystals whose d ln m/d ln V was 1 or more, another meta-GGA found no magnetic order in half, and typically differed by a factor of two in the rest."}, "notes": ["r²SCAN can give V, Cr or Mn moments that are too large, or that the real metal lacks, and may then make it far too soft. In one test, on ten metals in which a third or more of the atoms were of those elements and had at least 1 μB, three bulk moduli were 24 to 43% below the measured ones, and the rest within 18%.", "The remaining notes are on the crystal's structure and ground state.", "r²SCAN can give a metal moments that are too large, or that the real one lacks, and can choose the wrong order."], "values": {"log_moment_slope_with_log_volume": 1.51, "hydrostatic_bulk_modulus_GPa": 109}, "structure": {"origin_choice": 2, "cell": {"a": 3.859, "c": 5.981}, "sites": [["Mn", "2a", 0.75, 0.25, 0], ["Al", "2c", 0.25, 0.25, 0.2997], ["Ge", "2c", 0.25, 0.25, 0.7182]], "relaxed_in": "r²SCAN", "starting_structure": "a measured one from the Crystallography Open Database"}, "ground_state": {"method": "r²SCAN", "program": "dft", "energy_above_hull_meV_per_atom": 20, "magnetic_order": "ferromagnetic"}, "notes_on_the_results": {"notes": ["With 2% less and more volume (steps of 0.02 in ln V), and the shape and atoms relaxed, in the same magnetic order, the pressure changes by +2.25 and −2.11 GPa, which is a bulk modulus of 109 GPa. Each 1% of volume changes a by 0.38% and c by 0.25%.", "The integral of the spin density's size, which is 0.98 μB per atom, changes by −3.30% when squeezed and by +2.75% when stretched, so d ln m/d ln V is 1.51. The net moment changes by −0.053 and +0.037 μB per formula unit."]}, "run_times": {"this_property": ["r²SCAN relaxation in a fixed cell, 5 runs (6 atoms, 972 k-points, spin-polarised): from 26 s (1 step) to 47 s (3 steps) on 16 vCPUs (AMD EPYC), summing to 3.1 min."]}}